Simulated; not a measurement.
{"formula": "Mg3Ag12Ga", "space_group": "P4/mmm", "property": "orbital make-up of the electronic states", "method": {"name": "r²SCAN, with Löwdin's projections of the states", "program": "our DFT code", "known_error": "In our tests on 61 crystals, our DFT code and VASP agreed within 0.05 eV on a centre and 1 point on a share nine times in ten, but another choice of orbitals often changes a share by 10 to 60% of itself, and typically moves a centre by 0.1 eV, or by 0.3 for an early metal's d and 0.7 for a metal's p."}, "notes": ["Our DFT code projects the states on free atoms' orbitals, made orthogonal by Löwdin's method, and our own script averages over energy, so counts and shares are approximate.", "A shell's centre is the mean energy of the middle 80% of its filled states, over all its element's atoms, and its marks are the means around their 10% and 90% points. Its count includes its share of the bonds, so a formally empty shell has one too.", "Energies are from the Fermi level, and states are counted down to −12 eV, or −17 for Ga 4s and Ga 4p. A shell may have gaps between its marks, so its centre is a mean and needn't be a level. Weight in a distant band can pull a mark far out, and the centre too.", "Densities of states are of both spins, and are converged to about 5%, except beside narrow peaks and in dips. Those at the Fermi level are averaged over about 0.1 eV, so beside a steep edge they take in its tail."], "caution": "Some of these results are doubtful; see the notes after them.", "values": {"filled_shells": {"Ag 4d": {"electrons_per_atom": 9.9, "centre_eV": -5.11, "lower_mark_eV": -6.3, "upper_mark_eV": -3.9}, "Ga 4s": {"electrons_per_atom": 1.5, "centre_eV": -6.32, "lower_mark_eV": -8.8, "upper_mark_eV": -1.6}, "Ga 4p": {"electrons_per_atom": 2.7, "centre_eV": -3.24, "lower_mark_eV": -6.5, "upper_mark_eV": -0.4}}, "states_at_the_fermi_level_per_eV_per_atom": 0.27, "mean_states_per_eV_per_atom_in_ranges_from_the_fermi_level": {"−1.5 to 0 eV": 0.28, "−0.3 to 0 eV": 0.26, "0 to 0.3 eV": 0.28, "0 to 1.5 eV": 0.26}, "shares_at_the_fermi_level_percent": {"Ga 4p": 15, "Ag 4d": 11, "Ga 4s": 2, "the rest": 72}, "states_at_the_fermi_level_per_eV_per_atom_of_its_element": {"Ag 4d": 0.04, "Ga 4s": 0.1, "Ga 4p": 0.64}}, "structure": {"cell": {"a": 4.121, "c": 16.325}, "sites": [["Mg", "1a", 0, 0, 0], ["Mg", "2g", 0, 0, 0.251], ["Ag", "1c", 0.5, 0.5, 0], ["Ag", "1d", 0.5, 0.5, 0.5], ["Ag", "2h", 0.5, 0.5, 0.2516], ["Ag", "4i", 0, 0.5, 0.1255], ["Ag", "4i", 0, 0.5, 0.3773], ["Ga", "1b", 0, 0, 0.5]], "relaxed_in": "r²SCAN", "starting_structure": "a calculated one from the Alexandria database"}, "ground_state": {"method": "r²SCAN", "program": "our DFT code", "energy_above_hull_meV_per_atom": 12, "magnetic_order": "none"}, "notes_on_the_results": {"notes": ["Within 1.5 eV of the Fermi level the density of states, per eV and atom and averaged over about 0.1 eV, is highest (0.33) at −0.75 eV. Within 1.5 eV of the Fermi level it is lowest (0.17) at the lower end of that range.", "The rest of the states lies in shells that aren't named, such as most elements' outer s, or in no orbital, as between the atoms. At the Fermi level it is so large that the named shells are a poor description. Most metals' empty p shells aren't projected on, so their neighbours' counts and shares take in part of that weight."]}, "run_times": {"this_property": ["Our DFT code, r²SCAN single point with density of states (16 atoms, 243 k-points, 1,024-point k-mesh for the density of states): 47 s on 16 vCPUs (Intel Xeon)."]}}